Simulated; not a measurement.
{"formula": "Na3BeAlSi2O8", "space_group": "P2_12_12", "property": "Bader charges", "method": {"name": "r²SCAN, with Bader's analysis of the density", "program": "our DFT code", "known_error": "In our tests on over 100 crystals, our DFT code's and VASP's mean charges of an element differed by 0.01 e in the median, and by about 0.3 e at most, in perchlorates, where our DFT code's match a calculation with all the electrons."}, "notes": ["A Bader charge is not an oxidation state: in a salt it's usually smaller, and in an alloy it also counts how the atoms share the space.", "Our own script averages the atoms' charges, and gives any maximum of the density on a bond between two like atoms of a non-metal or metalloid to those atoms.", "The remaining notes are on the crystal's structure and ground state.", "The gap in r²SCAN is typically 20 to 30% too narrow, by our tests."], "values": {"mean_charges_e": {"Na": 0.88, "Be": 1.77, "Al": 2.58, "Si": 3.32, "O": -1.71}, "mean_basin_volumes_Å3": {"Na": 8.5, "Be": 1.4, "Al": 3.5, "Si": 2.8, "O": 17.7}}, "structure": {"cell": {"a": 6.843, "b": 7.173, "c": 7.282}, "sites": [["Na", "2a", 0, 0, 0.0332], ["Na", "4c", 0.2488, 0.213, 0.6765], ["Be", "2a", 0, 0, 0.4319], ["Al", "2b", 0, 0.5, 0.9648], ["Si", "4c", 0.2359, 0.8025, 0.7402], ["O", "4c", 0.0438, 0.6975, 0.8291], ["O", "4c", 0.0822, 0.1638, 0.2928], ["O", "4c", 0.174, 0.914, 0.5573], ["O", "4c", 0.2036, 0.4607, 0.1048]], "relaxed_in": "r²SCAN", "starting_structure": "a calculated one from the Materials Project"}, "ground_state": {"method": "r²SCAN", "program": "our DFT code", "energy_above_hull_meV_per_atom": 0, "magnetic_order": "none"}, "run_times": {"this_property": ["Our DFT code, r²SCAN single point with Bader charges (30 atoms, 120 k-points): 18 s on 16 vCPUs (AMD EPYC)."]}}